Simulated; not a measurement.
{"formula": "ZrNb", "space_group": "Pmmn", "property": "relaxed structure and formation energy", "method": {"name": "r²SCAN", "program": "dft", "known_error": "On alloys and other crystals with few anions or none in our tests, it missed measured formation enthalpies by 0.05 eV per atom and volumes by 1.5% on average. Its competing phases and elements may have used any of our builds. Put on one zero, their energies agreed within 0.13 meV per atom in nine of ten, but about one magnetic run in fifty ended in another state."}, "notes": ["A learned potential took the relaxation's first steps, and DFT finished it. No distortion of lower symmetry was looked for, except any that an order of spins or orbitals brings, so the crystal may be unstable against one.", "The hull is built from a list of measured and predicted phases of these elements, in the same method. Most of those were relaxed by a learned potential and then loosely by DFT, which in a few left the potential's cell as it was.", "In our tests the cohesive energies of 22 transition metals missed by 0.4 eV per atom on average, and a compound carries its elements' errors in proportion.", "The states at the Fermi level are averaged over about 0.1 eV.", "A label such as Zr1 counts that element's sites, in the structure's order.", "The formation energy is relative to ω-Zr (lower in r²SCAN than its usual form) and bcc Nb."], "structure": {"origin_choice": 2, "cell": {"a": 3.414, "b": 4.968, "c": 9.727}, "sites": [["Zr", "2a", 0.25, 0.25, 0.0332], ["Zr", "2b", 0.25, 0.75, 0.2576], ["Nb", "2a", 0.25, 0.25, 0.4944], ["Nb", "2b", 0.25, 0.75, 0.716]], "relaxed_in": "r²SCAN", "before_relaxation": {"source": "a calculated one from the Open Quantum Materials Database", "space_group": "Pmmn", "origin_choice": 2, "cell": {"a": 3.404, "b": 4.968, "c": 9.751}, "sites": [["Zr", "2a", 0.25, 0.25, 0.031], ["Zr", "2b", 0.25, 0.75, 0.2569], ["Nb", "2a", 0.25, 0.25, 0.4942], ["Nb", "2b", 0.25, 0.75, 0.7196]]}}, "values": {"formation_energy_eV_per_atom": 0.065, "energy_above_hull_meV_per_atom": 65, "cohesive_energy_eV_per_atom": 6.0, "band_gap_eV": 0.0, "states_at_fermi_level_per_eV_per_atom": 1.3, "unenhanced_sommerfeld_coefficient_mJ_per_K2_per_mol_of_atoms": 3.08, "density_g_per_cm3": 7.41, "volume_Å3_per_atom": 20.62, "magnetic_order": "none", "dimensions_of_bonding": 3, "is_polar": false, "nearest_neighbours_Å": {"Nb–Nb": 2.66, "Zr–Nb": 2.95}, "neighbours": {"Zr1": "2 Nb at 2.98 Å and 10 Zr at 3.08 to 3.41 Å [anticuboctahedron]", "Zr2": "8 Nb (2 at 2.95, 4 at 3.02 and 2 at 3.39 Å) and 6 Zr (2 at 3.30, 2 at 3.31 and 2 at 3.41 Å)", "Nb1": "10 Nb (2 at 2.66 and 8 at 3.02 to 3.41 Å) and 4 Zr (2 at 2.95 and 2 at 3.39 Å)", "Nb2": "6 Nb (2 at 2.66, 2 at 3.29 and 2 at 3.41 Å) and 6 Zr (2 at 2.98 and 4 at 3.02 Å) [distorted anticuboctahedron]"}, "lowest_mixture_of_other_formulas": [{"formula": "Nb", "share_of_atoms": 0.5}, {"formula": "Zr", "share_of_atoms": 0.5}], "energy_above_that_mixture_meV_per_atom": 65}, "measured": ["Measured on Nb0.5Zr0.5 (alloy, bcc, Im-3m): Sommerfeld coefficient 8.3 mJ/(K²·mol of atoms)."], "notes_on_the_results": {"notes": ["Another structure of this formula, one from Alexandria in space group P4/nmm, lies 10 meV per atom below the crystal. That structure has a formation energy of 0.055 eV per atom and 20.6 Å³ per atom, and is listed with 4 atoms in its primitive cell. On its own mesh of k-points, that structure's gap is zero in r²SCAN.", "No lower state came from starting with parallel or opposed spins."]}, "run_times": {"relaxation_and_ground_state": ["The learned potential PET-MAD, first guess at the structure, which DFT may not use (8 atoms): 13 s on 4 vCPUs (AMD EPYC).", "r²SCAN single point, 19 runs (8 atoms): from 8 s (216 k-points, light settings) to 58 s (210 k-points, spin-polarised, light settings) on 4 vCPUs, summing to 8.5 min.", "r²SCAN single point, 4 runs (16 atoms, spin-polarised, light settings): from 12 s (96 k-points) to 17 s (108 k-points) on 16 vCPUs, summing to 62 s.", "r²SCAN relaxation (8 atoms, 240 k-points, 7 steps): 18 s on 16 vCPUs (Intel Xeon).", "r²SCAN single point with band energies (8 atoms, 270 k-points, bands at 255 k-points): 7 s on 16 vCPUs (AMD EPYC).", "Together these used 58 vCPU-minutes."]}}